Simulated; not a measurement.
{"formula": "Ti4RhC2Se", "space_group": "P-6m2", "property": "Bader charges", "method": {"name": "r²SCAN, with Bader's analysis of the density", "program": "our DFT code", "known_error": "In our tests on over 100 crystals, our DFT code's and VASP's mean charges of an element differed by 0.01 e in the median, and by about 0.3 e at most, in perchlorates, where our DFT code's match a calculation with all the electrons."}, "notes": ["A Bader charge is not an oxidation state: in a salt it's usually smaller, and in an alloy it also counts how the atoms share the space.", "Our own script averages the atoms' charges, and gives any maximum of the density on a bond between two like atoms of a non-metal or metalloid to those atoms.", "Electrons between the atoms, as in an electride, count as an atom's unless the density has a maximum there."], "structure": {"cell": {"a": 3.14, "c": 12.207}, "sites": [["Ti", "2g", 0, 0, 0.3488], ["Ti", "2h", "1/3", "2/3", 0.1607], ["Rh", "1a", 0, 0, 0], ["C", "2i", "2/3", "1/3", 0.2553], ["Se", "1d", "1/3", "2/3", 0.5]], "relaxed_in": "r²SCAN", "starting_structure": "a calculated one from the Open Quantum Materials Database"}, "values": {"mean_charges_e": {"Ti": 1.6, "Rh": -1.17, "C": -2.03, "Se": -1.15}, "mean_basin_volumes_Å3": {"Ti": 8.9, "Rh": 21.6, "C": 13.3, "Se": 20.2}}, "ground_state": {"method": "r²SCAN", "program": "our DFT code", "energy_above_hull_meV_per_atom": 106, "magnetic_order": "none"}, "run_times": {"this_property": ["Our DFT code, r²SCAN single point with Bader charges (8 atoms, 1,024 k-points): 50 s on 4 vCPUs (Intel Xeon)."]}}